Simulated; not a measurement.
{"formula": "Na3BrCl2", "space_group": "P-3m1", "property": "Bader charges", "method": {"name": "r²SCAN, with Bader's analysis of the density", "program": "our DFT code", "known_error": "In our tests on over 100 crystals, our DFT code's and VASP's mean charges of an element differed by 0.01 e in the median, and by about 0.3 e at most, in perchlorates, where our DFT code's match a calculation with all the electrons."}, "notes": ["A Bader charge is not an oxidation state: in a salt it's usually smaller, and in an alloy it also counts how the atoms share the space.", "Our own script averages the atoms' charges, and gives any maximum of the density on a bond between two like atoms of a non-metal or metalloid to those atoms.", "The remaining notes are on the crystal's structure and ground state.", "The gap of a halide in r²SCAN is typically 25 to 35% too narrow, by our tests."], "caution": "The crystal's structure or ground state is in some doubt; see the notes after the results.", "structure": {"cell": {"a": 4.047, "c": 9.911}, "sites": [["Na", "1a", 0, 0, 0], ["Na", "2d", "1/3", "2/3", 0.3216], ["Br", "1b", 0, 0, 0.5], ["Cl", "2d", "1/3", "2/3", 0.8393]], "relaxed_in": "r²SCAN", "starting_structure": "a calculated one from the Materials Project"}, "values": {"mean_charges_e": {"Na": 0.88, "Br": -0.87, "Cl": -0.89}, "mean_basin_volumes_Å3": {"Na": 9.3, "Br": 40.7, "Cl": 36.0}}, "ground_state": {"method": "r²SCAN", "program": "our DFT code", "energy_above_hull_meV_per_atom": 6, "magnetic_order": "none"}, "notes_on_the_results": {"notes": ["The remaining notes are on the crystal's structure and ground state.", "Learned potentials relaxed some other structures of this formula and put them higher, and DFT didn't calculate them, so one may still be lower."]}, "run_times": {"this_property": ["Our DFT code, r²SCAN single point with Bader charges (6 atoms, 243 k-points): 5 s on 4 vCPUs (Intel Xeon)."]}}